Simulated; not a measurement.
{"formula": "Ca3WO6", "space_group": "P2_1/c", "property": "relaxed structure and formation energy", "method": {"name": "r²SCAN", "program": "dft", "known_error": "On oxides and halides in our tests, it missed measured formation enthalpies by 0.07 eV per atom and volumes by 1% on average. Its competing phases and elements may have used one too. Put on one zero, their energies agreed within 0.13 meV per atom in nine of ten, but about one magnetic run in fifty ended in another state."}, "notes": ["A learned potential took the relaxation's first steps, and DFT finished it. No distortion of lower symmetry was looked for, except any that an order of spins or orbitals brings, so the crystal may be unstable against one.", "The values with spin–orbit coupling rest on a further run, with no atom moved. All the others leave it out.", "The hull is built from a list of measured and predicted phases of these elements, in the same method. Most of those were relaxed by a learned potential and then loosely by DFT, which in a few left the potential's cell as it was.", "In our tests the cohesive energies of 22 transition metals missed by 0.4 eV per atom on average, and a compound carries its elements' errors in proportion.", "A label such as Ca1 counts that element's sites, in the structure's order.", "The formation energy is relative to fcc Ca, bcc W and O₂ molecules.", "A real form can lie above another if it is made at high pressure or temperature. DFT can also misrank two forms, as r²SCAN puts rutile above anatase, and hcp Co above bcc.", "In a wide-gap oxide of Ti, V, Nb, Ta, Mo or W, the gap in r²SCAN is typically 0 to 15% below the measured edge of absorption, by our tests."], "structure": {"cell": {"a": 5.527, "b": 5.814, "c": 9.693, "beta": 124.47}, "sites": [["Ca", "2a", 0, 0, 0], ["Ca", "4e", 0.2265, 0.0586, 0.7431], ["W", "2d", 0.5, 0, 0.5], ["O", "4e", 0.1658, 0.1755, 0.4496], ["O", "4e", 0.2609, 0.7251, 0.4279], ["O", "4e", 0.3912, 0.0545, 0.2753]], "relaxed_in": "r²SCAN", "before_relaxation": {"source": "a measured one from the Crystallography Open Database", "space_group": "P2_1/c", "cell": {"a": 5.552, "b": 5.81, "c": 9.728, "beta": 124.61}, "sites": [["Ca", "2a", 0, 0, 0], ["Ca", "4e", 0.2294, 0.0569, 0.7442], ["W", "2d", 0.5, 0, 0.5], ["O", "4e", 0.1676, 0.1755, 0.4505], ["O", "4e", 0.2641, 0.7248, 0.4306], ["O", "4e", 0.387, 0.0526, 0.2746]]}}, "values": {"formation_energy_eV_per_atom": -3.059, "energy_above_hull_meV_per_atom": 8, "cohesive_energy_eV_per_atom": 6.19, "band_gap_eV": 3.63, "gap_is_direct": false, "least_direct_gap_eV": 3.86, "density_g_per_cm3": 5.18, "volume_Å3_per_atom": 12.84, "magnetic_order": "none", "formation_energy_with_spin_orbit_eV_per_atom": -3.054, "band_gap_with_spin_orbit_eV": 3.56, "least_direct_gap_with_spin_orbit_eV": 3.78, "dimensions_of_bonding": 3, "is_polar": false, "nearest_neighbours_Å": {"W–O": 1.92, "Ca–O": 2.27}, "neighbours": {"Ca1": "6 O (2 at 2.27, 2 at 2.32 and 2 at 2.33 Å) [CaO₆ octahedron, angles 85 to 95°]", "Ca2": "8 O at 2.31 to 2.98 Å [1 more O at 3.38 Å]", "W": "6 O (2 at 1.92, 2 at 1.93 and 2 at 1.94 Å) [WO₆ octahedron]", "O1": "1 W at 1.92 Å and 4 Ca (2 at 2.27 to 2.34 and 2 at 2.70 to 2.75 Å)", "O2": "1 W at 1.94 Å and 4 Ca (3 at 2.33 to 2.56 and 1 at 2.98 Å)", "O3": "1 W at 1.93 Å and 3 Ca (1 at 2.31, 1 at 2.32 and 1 at 2.38 Å)"}, "shortest_distances_of_other_pairs_Å": {"Ca–Ca": 3.22, "Ca–W": 3.29}, "lowest_mixture_of_other_formulas": [{"formula": "CaWO4", "space_group": "I4_1/a", "share_of_atoms": 0.6, "formation_energy_eV_per_atom": -2.876, "structure_is_from": "the Materials Project"}, {"formula": "CaO", "space_group": "Fm-3m", "share_of_atoms": 0.4, "formation_energy_eV_per_atom": -3.219, "structure_is_from": "the Materials Project"}], "energy_above_that_mixture_meV_per_atom": -46}, "measured": ["Measured at an unlisted temperature: a = 5.552 Å, b = 5.810 Å, c = 9.728 Å and β = 124.61° (Day et al., Journal of Solid State Chemistry, 2011; COD 1563081). The relaxed volume is 0.6% smaller. In the measured cell, the relaxed fractional coordinates put every atom within 0.03 Å of its measured place.", "The measured highest Raman-active phonon that isn't an LO mode is 811 cm⁻¹, by Raman scattering, on a powder (Andrews et al., Dalton Transactions, 2015).", "The measured static permittivity is about 15.3, by microwave dielectric measurement, on a polycrystal (Pang and Zhou, Journal of Materials Science Materials in Electronics, 2010).", "Measured: band gap 3.6 eV (powder, diffuse reflectance).", "Measured: formation enthalpy -2933 kJ/mol (298 K).", "Measured: formation enthalpy -3.0399 eV/atom (298 K).", "Measured: formation enthalpy -2930.5 kJ/mol, or -3.0372 eV/atom (298 K).", "Measured: volume 12.91 Å³/atom (diffraction)."], "notes_on_the_results": {"notes": ["Through its 6 O, Ca1 shares faces with 2 Ca, edges with 4 Ca, and corners with 2 Ca (Ca–O–Ca 111°) and 6 W. Through its 8 O, Ca2 shares faces with 1 Ca and 1 W, edges with 6 Ca and 2 W, and corners with 7 Ca and 1 W. Through its 6 O, W shares faces with 2 Ca, edges with 4 Ca, and corners with 8 Ca.", "The crystal lies 8 meV per atom above another structure of this formula, one from the Materials Project in space group R-3. That structure has a formation energy of −3.067 eV per atom and 13.9 Å³ per atom, and is listed with 20 atoms in its primitive cell. On its own mesh of k-points, that structure's gap is 3.8 eV in r²SCAN.", "The relaxed crystal is itself among the listed phases, one from the Materials Project, and the Materials Project or the COD lists a sample in its space group.", "No moments survive from a start with parallel spins.", "The band gap is indirect, from the zone-boundary point k = (0.5, 0, 0) to Γ. The least direct gap lies at Γ. Here k is in the reciprocal axes of the conventional cell."]}, "run_times": {"relaxation_and_ground_state": ["r²SCAN single point, 2 runs (20 atoms): 8 s (24 k-points) and 16 s (36 k-points, spin-polarised) on 4 vCPUs (AMD EPYC).", "r²SCAN single point (20 atoms, 150 k-points): 8 s on 16 vCPUs (AMD EPYC).", "r²SCAN relaxation (20 atoms, 36 k-points, 5 steps): 7 s on 16 vCPUs (AMD EPYC).", "r²SCAN single point with band energies, 2 runs (20 atoms, 36 k-points): 9 s (bands at 97 k-points) and 10 s (bands at 51 k-points) on 16 vCPUs (AMD EPYC).", "r²SCAN single point with band energies (20 atoms, 36 k-points, bands at 10 k-points): 9 s on 4 vCPUs (AMD EPYC).", "r²SCAN+SOC single point with band energies (20 atoms, 24 k-points, bands at 13 k-points): 11 s on 16 vCPUs (AMD EPYC).", "Together these used 14 vCPU-minutes."]}}